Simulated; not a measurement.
{"formula": "Ac3Be2CrO8", "space_group": "P-3m1", "property": "band gap", "method": {"name": "HSE06, without phonons or spin–orbit coupling, but for the values that name the coupling", "program": "dft", "known_error": "In our tests on 44 magnetic insulators of 3d metals, HSE06 missed the measured gap, mostly an edge of absorption, by 0.7 eV on average, and was usually too wide."}, "notes": ["Whether the gap is direct is judged in the zone of the magnetic cell, which is twice as large as the crystal's primitive cell and folds its bands.", "Excitations within a partly filled d shell can absorb light far below this gap.", "That is with the moments along c, and is only an estimate, since a magnet's band edges may be other states in the two methods.", "The remaining notes are on the crystal's structure and ground state.", "r²SCAN+U can choose the wrong magnetic order, or give one to a crystal that really has none."], "values": {"band_gap_eV": 5.21, "gap_type": "indirect", "least_direct_gap_eV": 5.32, "band_gap_with_spin_orbit_eV": 5.2, "sizes_of_the_largest_moments_within_atomic_spheres_μB": {"Cr": 2.42}}, "structure": {"cell": {"a": 5.402, "c": 6.889}, "sites": [["Be", "2d", "1/3", "2/3", 0.2762], ["Cr", "1a", 0, 0, 0], ["Ac", "1b", 0, 0, 0.5], ["Ac", "2d", "1/3", "2/3", 0.8367], ["O", "2d", "1/3", "2/3", 0.5019], ["O", "6i", 0.1687, 0.8313, 0.1782]], "relaxed_in": "r²SCAN+U (U = 1 eV on Cr)", "starting_structure": "a calculated one from the Alexandria database"}, "ground_state": {"method": "r²SCAN+U", "program": "dft", "energy_above_hull_meV_per_atom": 47, "band_gap_eV": 3.76, "band_gap_with_spin_orbit_eV": 3.75, "magnetic_order": "antiferromagnetic"}, "notes_on_the_results": {"notes": ["The gap with spin–orbit coupling is HSE06's, less the 0.01 eV that the coupling takes from the gap in r²SCAN+U on this structure."]}, "run_times": {"this_property": ["HSE06 single point with band energies (28 atoms, 12 k-points, bands at 7 k-points, spin-polarised): 1.9 min on 32 vCPUs (Intel Xeon)."]}}